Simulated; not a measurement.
{"formula": "NaZnF4", "space_group": "P2_1/c", "property": "refractive index and optical absorption", "method": {"name": "r²SCAN by independent particles, moved to HSE06's gap, without excitons, local fields, phonons or spin–orbit coupling", "program": "dft", "known_error": "We have no test on magnets, and in our tests on 54 other crystals with direct gaps over 1.2 eV, it missed the refractive index measured below the gap by 3% on average."}, "notes": ["The onsets share the error of HSE06's gap. We have no test on such magnets, and in our tests on 44 magnetic insulators of 3d metals HSE06 missed the measured gap by 0.7 eV on average.", "Coordinates of k are in the reciprocal axes of the conventional cell.", "The remaining notes are on the crystal's structure and ground state.", "r²SCAN can choose the wrong magnetic order, or give one to a crystal that really has none."], "caution": "Some of these results are doubtful; see the notes after them.", "structure": {"cell": {"a": 5.657, "b": 4.902, "c": 5.698, "beta": 107.35}, "sites": [["Na", "2a", 0, 0, 0], ["Zn", "2d", 0.5, 0, 0.5], ["F", "4e", 0.1852, 0.1408, 0.3901], ["F", "4e", 0.3832, 0.7255, 0.6681]], "relaxed_in": "r²SCAN", "starting_structure": "a calculated one from the Alexandria database"}, "values": {"refractive_index_at_long_wavelengths": 1.97, "electronic_permittivity": 3.9, "refractive_index_at_589_nm": 2.61, "refractive_index_at_589_nm_by_polarisation": {"at 43° from c": 2.26, "along b": 2.74, "at 26° from a": 2.8}, "birefringence_at_long_wavelengths": 0.265, "birefringence_at_589_nm": 0.544, "abbe_number": null, "onset_of_direct_absorption_at_1_per_μm_eV": 1.98, "onset_above_band_gap_eV": 0.04, "onset_of_direct_absorption_at_10_per_μm_eV": 2.0, "direct_absorption_at_589_nm_per_μm": 27, "efficiency_of_an_ideal_solar_cell_0.5_μm_thick_by_direct_absorption_percent": 22.6}, "ground_state": {"method": "r²SCAN", "program": "dft", "energy_above_hull_meV_per_atom": 19, "magnetic_order": "ferromagnetic"}, "notes_on_the_results": {"notes": ["Every transition is moved up by 1.18 eV, which makes the least direct gap 1.98 eV, as in HSE06. The band gap in HSE06 is 1.94 eV, and without phonons nothing is absorbed between the two.", "The transition across r²SCAN's least direct gap, at a point near k = (0.4, 0, −0.27), is weak: its Kane energy 2|p|²/m is 0.13 eV, as a mean over polarisations. No transition at that point up to 3.0 eV higher has a mean Kane energy of 1 eV. But absorption is strong just above that gap, so the transition across the least direct gap doesn't describe the edge.", "Some polarisation reaches 1 per μm at 1.98 eV, and at 2.16 eV all of them do, a spread of 0.18 eV. The first polarisation lies at 9° from c and the last at 28° from a, 89° apart.", "Up to 9 eV, the mean ε₂, smoothed by 0.1 eV, has peaks of 7.1 at 2.2 eV, 4.9 at 2.7 eV and 3.6 at 4.1 eV.", "Light of 589 nm lies above the direct gap, so the index there is the real part of a complex one, which we haven't tested and which can change fast with the wavelength. The mean index doesn't rise from 656 nm to 486, where it is 2.79 and 2.29, so it has no Abbe number.", "Sunlight (AM1.5G) offers 16.0 mA/cm² above the band gap of 1.94 eV, of which a film 500 nm thick on a mirror, with no reflection at its front, absorbs 15.0. With only the radiative loss of a perfect absorber with that gap, a film's efficiency would be 22.6%. That is as uncertain as the absorption near the edge.", "The shift exceeds the gap that it corrects, so the strength of the absorption near the edge is uncertain. Where that absorption is strong, the index is uncertain too, even at long wavelengths. In a magnet one shift for all transitions is crude, and those within an ion's own shell, which colour many such crystals, are missing.", "The remaining notes are on the crystal's structure and ground state.", "At its size, the gap in r²SCAN is typically 20 to 40% too narrow, by our tests, and can be under half the real one."]}, "run_times": {"this_property": ["HSE06 single point with band energies (12 atoms, 54 k-points, bands at 9 k-points, spin-polarised): 69 s on 16 vCPUs (Intel Xeon).", "r²SCAN single point with independent-particle optics (12 atoms, 280 k-points, 140-point k-mesh for the optics, 85 bands, k·p interpolation between the k-points, spin-polarised): 16 s on 16 vCPUs (AMD EPYC).", "r²SCAN single point with independent-particle optics (12 atoms, 280 k-points, 1 k-point for the optics, 16 empty bands, spin-polarised): 26 s on 16 vCPUs (Intel Xeon).", "Together these used 30 vCPU-minutes."]}}